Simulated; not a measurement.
{"formula": "Cu2SnTe4", "space_group": "I-42m", "property": "Bader charges", "method": {"name": "r²SCAN+rVV10, with Bader's analysis of the density", "program": "our DFT code", "known_error": "In our tests on over 100 crystals, our DFT code's and VASP's mean charges of an element differed by 0.01 e in the median, and by about 0.3 e at most, in perchlorates, where our DFT code's match a calculation with all the electrons."}, "notes": ["A Bader charge is not an oxidation state: in a salt it's usually smaller, and in an alloy it also counts how the atoms share the space.", "Our own script averages the atoms' charges, and gives any maximum of the density on a bond between two like atoms of a non-metal or metalloid to those atoms.", "Electrons between the atoms, as in an electride, count as an atom's unless the density has a maximum there.", "The values leave out spin–orbit coupling."], "structure": {"cell": {"a": 5.975, "c": 11.191}, "sites": [["Cu", "4d", 0, 0.5, 0.25], ["Sn", "2a", 0, 0, 0], ["Te", "8i", 0.2162, 0.2162, 0.372]], "relaxed_in": "r²SCAN+rVV10", "starting_structure": "a calculated one from the Alexandria database"}, "values": {"mean_charges_e": {"Cu": 0.19, "Sn": 0.72, "Te": -0.28}, "mean_basin_volumes_Å3": {"Cu": 16.2, "Sn": 25.5, "Te": 35.5}}, "ground_state": {"method": "r²SCAN+rVV10", "program": "our DFT code", "energy_above_hull_meV_per_atom": 57, "magnetic_order": "none"}, "run_times": {"this_property": ["Our DFT code, r²SCAN+rVV10 single point with Bader charges (7 atoms, 432 k-points): 43 s on 4 vCPUs (Intel Xeon)."]}}